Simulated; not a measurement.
{"material": "amorphous Al₀.₉Sc₀.₁O₁.₀₉N₀.₂₇ on Si", "family": "amorphous insulators on silicon, germanium and other cubic channels", "design": {"channel": "Si", "host": "Al", "guest": "Sc", "share": 0.1, "nitrogen": 0.2}, "what": "band alignment of amorphous Al₀.₉Sc₀.₁O₁.₀₉N₀.₂₇ and Si(001), as the mean of 10 stacks", "method": "A stack is periodic, with two abrupt interfaces on Si(001), and has no native oxide, interlayer or hydrogen. No fixed charge is added. The insulator has just enough extra anions to take the electrons of the faces' cut bonds. The insulator was melted and quenched between the faces by the learned potential PET-MAD, with every mass set to 25 u, under restraints that keep the channel whole, its back bonds free of anions, the anions apart and the film unpolarised. Then r²SCAN relaxed it for up to about eight steps at one k-point, with the channel's inner planes held, and lined up the two sides by the potentials at their atoms. The insulator's edges are medians over 6 cells of the glass alone, which PET-MAD quenched and r²SCAN relaxed. They are from PBE0 with 1/ε∞ of exact exchange, in one snapshot of PET-MAD's zero-point and 300 K vibrations. The channel's edges are HSE06's at r²SCAN's lattice, with the valence edge raised as spin–orbit coupling raises r²SCAN's. The code is our DFT code, but for the channel's lattice and spin–orbit shift and the glass's ε∞, which are VASP's. VASP is version 6.6.1, in our patched build r9 for the channel, and our patched build r10 for the permittivity. Stacks and cells of the glass are tested by their structures, with limits of our own, and those that fail are left out of the means. A stack fails if no chain of bonds leads through its insulator, if it holds a molecule of N₂, or if it partly crystallised. A cell of the glass fails for either of the last two reasons, and also counts as partly crystallised if neighbouring cations' bond-order vectors q₆ overlap by over 0.5 on average. One with a bond between two anions is also run in r²SCAN on 2×2×2 k-points, and fails unless it has a gap of at least 0.5 eV there. Any that fail several tests are counted under only one. The method's own check against measurements was made without these tests. PET-MAD gives forces in two ways, as the gradient of its energy and by a quicker direct prediction, which needn't agree with it. The glass alone was quenched with the gradient. The stacks, and the glasses in the method's own check against measurements, were quenched with the direct forces. On average, the middles of the stacks' films are 93% as dense as the glass. In 1 of the 10 stacks that count, the potential bends inside the channel as if that had lost electrons to the film. The optical permittivity is from r²SCAN in VASP.", "check_against_measurements": {"summary": "This method failed its check, against internal photoemission from one group on 12 channels and photoemission from seven groups on silicon. Between channels, a change in the insulator's conduction edge over the channel's valence edge was 0.68 eV off (root mean square), where 0.5 was allowed and predicting no change gives 0.70. A change of insulator was 0.69 eV off for electrons, against 0.64, and 0.87 for holes, against 0.92. Without silica, both were about twice as far off as predicting no change. Against internal photoemission, the conduction edges of insulators other than silica lay 0.5 eV too low on silicon, on average, and 0.5 eV too high on germanium. Barriers for holes were 0.7 eV too high on average, and Al₂O₃'s and HfO₂'s on silicon 0.9 to 2.3 eV too high. Nine of the alloy channels weren't compared, SiGe among them. The channel's gap, which the barrier for electrons subtracts, is unchecked, as are the density, the permittivity and the bonds.", "properties": {}}, "caveats": ["The potential feels no long-range field, and it sets where the ions near the interface end up, and so the interface's dipole. Melting eight pairs again in r²SCAN moved their mean barriers by up to 0.7 eV, and the standard errors leave that out.", "A stack has a gap if r²SCAN gives it over 0.3 eV at its one k-point. The others are averaged in, and the mean is unsound if they are the majority.", "By our own rule, a cell is partly crystallised if its cations' strongest Bragg peak is over half a perfect crystal's. Glassy ones have 0.15 to 0.4 of it, and some lie between.", "The hybrid's gaps of these glasses can miss those of real films by about 2 eV either way. Silica's is 9.9 eV against a measured 8.9 (Afanas'ev and Stesmans, 2000)."], "why_null": "On silicon, melts by this potential put the conduction edges of Al₂O₃, AlN and ZrO₂ 0.9 to 1.7 eV below those from internal photoemission, so such melts' barriers are left null where the cations are mostly Al or mostly Zr.", "against_photoemission": "This very pair wasn't compared. In the check's Al₂O₃ on Si, the insulator's conduction edge over the channel's valence edge is 1.37 eV below the median of 4 series of measurements (whose values span 0.6 eV), and the barrier for holes is 1.87 eV above the median of 6 series of measurements (whose values span 1.0 eV). Nitrogen moves the valence edge, and this design may miss by another amount.", "percent_of_stacks_with_a_gap": 100.0, "channel_gap_ev": 1.117, "values": {"electron_barrier_ev": null, "hole_barrier_ev": null, "insulator_gap_ev": 5.646, "density_g_cm3": 3.121, "optical_permittivity": 3.236}, "standard_errors_of_sampling": {"electron_barrier_ev": null, "hole_barrier_ev": null, "insulator_gap_ev": 0.065, "density_g_cm3": 0.015, "optical_permittivity": 0.006}, "standard_deviation_between_stacks_ev": 0.552, "with_the_glass_edges_from": {"r2scan": {"electron_barrier_ev": null, "hole_barrier_ev": null}, "hse06": {"electron_barrier_ev": null, "hole_barrier_ev": null}, "dielectric_dependent_pbe0_at_rest": {"electron_barrier_ev": null, "hole_barrier_ev": null}}, "tests_of_the_structures": {"stacks": {"calculated": 10, "passed": 10}, "cells_of_the_glass": {"calculated": 6, "passed": 6}}, "definitions": "The barrier for holes is the channel's valence edge less the insulator's, and that for electrons is the insulator's conduction edge less the channel's. By our own rule, the glass's valence edge passes over one filled level for every 20 anions, which in oxides usually puts it 0.2 to 0.7 eV under the highest, and with nitrogen can put it further. Its conduction edge passes over up to as many empty levels that are spread over fewer than ten atoms.", "run_times": ["r²SCAN and HSE06 on the channel's crystal in our DFT code (8 atoms): 26 s on 16 vCPUs (Intel Xeon).", "melt and quench of the insulator on the channel with PET-MAD, 10 runs (242 atoms): 594 to 1,226 s each on 16 vCPUs (AMD EPYC, Intel Xeon).", "r²SCAN relaxation of the stack in our DFT code, 10 runs (242 atoms): 80 to 140 s each on 16 vCPUs (AMD EPYC, Intel Xeon).", "melt, quench and vibrations of the glass with PET-MAD, on its energy's gradient, 6 runs (123 atoms): 3,840 to 4,136 s each on 4 vCPUs (AMD EPYC, Intel Xeon).", "r²SCAN relaxation of the glass in our DFT code, 6 runs (123 atoms): 147 to 683 s each on 16 vCPUs (Intel Xeon).", "levels of the glass in our DFT code, once with HSE06 and twice with dielectric-dependent PBE0, 6 runs (123 atoms): 121 to 881 s each on 16 vCPUs (AMD EPYC, Intel Xeon)."]}